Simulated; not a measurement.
{"formula": "Y3CuSnS7", "space_group": "P6_3", "property": "orbital make-up of the electronic states", "method": {"name": "r²SCAN, with Löwdin's projections of the states", "program": "our DFT code", "known_error": "In our tests on 61 crystals, our DFT code and VASP agreed within 0.05 eV on a centre and 1 point on a share nine times in ten, but another choice of orbitals often changes a share by 10 to 60% of itself, and typically moves a centre by 0.1 eV, or by 0.3 for an early metal's d and 0.7 for a metal's p."}, "notes": ["Our DFT code projects the states on free atoms' orbitals, made orthogonal by Löwdin's method, and our own script averages over energy, so counts and shares are approximate.", "A shell's centre is the mean energy of the middle 80% of its filled states, over all its element's atoms, and its marks are the means around their 10% and 90% points. Its count includes its share of the bonds, so a formally empty shell has one too.", "Energies are from the valence-band top, and states are counted down to −12 eV, or −17 for Y 4d, Sn 5s, Sn 5p and S 3p. A shell may have gaps between its marks, so its centre is a mean and needn't be a level. Weight in a distant band can pull a mark far out, and the centre too.", "The shares of the highest filled and the lowest empty state are means over any states that are degenerate with them. Those within 0.3 eV can differ, since a flatter band nearby can outweigh that state.", "The rest of the states lies in shells that aren't named, such as most elements' outer s, or in no orbital, as between the atoms. Most metals' empty p shells aren't projected on, so their neighbours' counts and shares take in part of that weight.", "The d shell of Y is wide enough to take in part of the neighbours' states, so its weight in the filled states can be too high.", "These states are calculated without spin–orbit coupling, which would split Sn 5p.", "The remaining notes are on the crystal's structure and ground state.", "r²SCAN puts Cu's and Ag's filled d levels too high, so such a compound's gap is typically 0.6 to 1.1 eV too narrow, and can close."], "structure": {"cell": {"a": 9.736, "c": 6.26}, "sites": [["Y", "6c", 0.1526, 0.3602, 0], ["Cu", "2a", 0, 0, 0.3846], ["Sn", "2b", "1/3", "2/3", 0.5648], ["S", "2b", "1/3", "2/3", 0.1841], ["S", "6c", 0.0831, 0.5613, 0.745], ["S", "6c", 0.1161, 0.2607, 0.4173]], "relaxed_in": "r²SCAN", "starting_structure": "a calculated one from the Materials Project"}, "values": {"filled_shells": {"Y 4d": {"electrons_per_atom": 1.7, "centre_eV": null, "lower_mark_eV": null, "upper_mark_eV": -0.9}, "Cu 3d": {"electrons_per_atom": 9.7, "centre_eV": -1.71, "lower_mark_eV": -3.4, "upper_mark_eV": -0.4}, "Sn 5s": {"electrons_per_atom": 1.2, "centre_eV": -8.69, "lower_mark_eV": -13.8, "upper_mark_eV": -5.3}, "Sn 5p": {"electrons_per_atom": 1.9, "centre_eV": null, "lower_mark_eV": null, "upper_mark_eV": -2.2}, "S 3p": {"electrons_per_atom": 4.7, "centre_eV": -2.66, "lower_mark_eV": -4.6, "upper_mark_eV": -0.9}}, "shares_within_0.3_eV_of_the_valence_band_top_percent": {"S 3p": 55, "Cu 3d": 34, "Y 4d": 8, "the rest": 2}, "shares_within_0.3_eV_of_the_conduction_band_bottom_percent": {"S 3p": 35, "Sn 5s": 28, "Y 4d": 22, "Sn 5p": 3, "Cu 3d": 1, "the rest": 11}, "shares_of_the_highest_filled_state_percent": {"S 3p": 64, "Cu 3d": 29, "Y 4d": 4, "the rest": 2}, "shares_of_the_lowest_empty_state_percent": {"S 3p": 32, "Sn 5s": 30, "Y 4d": 21, "Sn 5p": 4, "the rest": 13}}, "ground_state": {"method": "r²SCAN", "program": "our DFT code", "energy_above_hull_meV_per_atom": 15, "magnetic_order": "none"}, "notes_on_the_results": {"notes": ["Part of Y 4d lies far down, among the s bands, which pull its lower mark down to −12.0 eV, and can pull its centre too, which comes out at −3.69 eV, so neither is given as a value.", "Part of Sn 5p lies far down, among the s bands, which pull its lower mark down to −12.8 eV, and can pull its centre too, which comes out at −6.34 eV, so neither is given as a value."]}, "run_times": {"this_property": ["Our DFT code, r²SCAN single point with density of states (24 atoms, 36 k-points, 441-point k-mesh for the density of states): 48 s on 16 vCPUs (AMD EPYC)."]}}